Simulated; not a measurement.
{"formula": "Rb7TeCl5", "space_group": "Cmcm", "property": "Bader charges", "method": {"name": "r²SCAN+rVV10, with Bader's analysis of the density", "program": "our DFT code", "known_error": "In our tests on over 100 crystals, our DFT code's and VASP's mean charges of an element differed by 0.01 e in the median, and by about 0.3 e at most, in perchlorates, where our DFT code's match a calculation with all the electrons."}, "notes": ["Sites are numbered by element in the order of the structure's list, and are given only where an element's atoms differ by 0.05 e or more.", "A Bader charge is not an oxidation state: in a salt it's usually smaller, and in an alloy it also counts how the atoms share the space.", "Our own script averages the atoms' charges, and gives any maximum of the density on a bond between two like atoms of a non-metal or metalloid to those atoms.", "The values leave out spin–orbit coupling.", "The remaining notes are on the crystal's structure and ground state.", "The gap in r²SCAN+rVV10 is typically 20 to 30% too narrow, by our tests."], "values": {"mean_charges_e": {"Rb": 0.83, "Te": -1.49, "Cl": -0.86}, "charges_of_unlike_sites_e": {"Rb1": 0.78, "Rb2": 0.84, "Rb3": 0.8, "Rb4": 0.85}, "mean_basin_volumes_Å3": {"Rb": 30.3, "Te": 69.0, "Cl": 40.2}}, "structure": {"cell": {"a": 4.847, "b": 14.879, "c": 27.491}, "sites": [["Rb", "4c", 0, 0.4638, 0.25], ["Rb", "8f", 0, 0.0981, 0.6113], ["Rb", "8f", 0, 0.181, 0.1748], ["Rb", "8f", 0, 0.3663, 0.5348], ["Te", "4c", 0, 0.7948, 0.25], ["Cl", "4a", 0, 0, 0], ["Cl", "8f", 0, 0.2717, 0.0704], ["Cl", "8f", 0, 0.4593, 0.6412]], "relaxed_in": "r²SCAN+rVV10", "starting_structure": "a calculated one from the Alexandria database"}, "ground_state": {"method": "r²SCAN+rVV10", "program": "our DFT code", "energy_above_hull_meV_per_atom": 33, "magnetic_order": "none"}, "notes_on_the_results": {"notes": ["The basins leave out 3% of the cell, where the density is under 0.001 electrons per bohr³."]}, "run_times": {"this_property": ["Our DFT code, r²SCAN+rVV10 single point with Bader charges (26 atoms, 40 k-points): 25 s on 16 vCPUs (Intel Xeon)."]}}